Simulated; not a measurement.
{"material": "amorphous Ba₀.₆Sc₀.₄O₁.₂ on GaN", "family": "amorphous insulators on GaN and silicon carbide", "design": {"channel": "GaN", "host": "Ba", "guest": "Sc", "share": 0.4, "nitrogen": 0}, "what": "one cell of amorphous Ba₀.₆Sc₀.₄O₁.₂", "formula": "Ba27Sc18O54", "method": "Quenched from the melt with the learned potential PET-MAD, which also gave the vibrations, and relaxed with its cell in r²SCAN (our DFT code). The gap with vibrations is from one snapshot, so its difference from the gap at rest is noisy. A gap is at Γ. It passes over one filled level for every 20 anions, and up to as many empty ones that are spread over fewer than ten atoms. Our DFT code is version 0.2.0, and VASP is version 6.6.1, in our patched build r10. PET-MAD gives forces in two ways, as the gradient of its energy and by a quicker direct prediction, which needn't agree with it. This cell was quenched with the gradient, and the glasses in the method's own check against measurements with the direct forces. The optical permittivity is from r²SCAN in VASP.", "check_against_measurements": {"summary": "Barriers for holes were compared with 18 photoemission values from three groups, mostly of simple oxides on GaN. A change of insulator within one group's values was 0.63 eV off, against 1.03 eV for predicting no change, but among the metal oxides alone it was hardly better than predicting no change. Barriers for electrons failed the same check (1.6 eV off, no better than no change), and oxynitrides, the interface's own dipole and the other properties are unchecked.", "properties": {"barrier for holes": {"bar": "missed, with an error in a change of 0.63 eV, where 0.5 was allowed and predicting no change gives 1.03", "least_change_taken_as_resolved": "0.65 eV"}}, "failed": {"barrier for electrons": "an error in a change of 1.63 eV, against a bar of 0.50 and 1.60 for predicting no change"}}, "known_limit": "Against 12 measured cases on GaN and SiC, ten of this method's conduction edges were within about 0.8 eV, as often high as low. MgO's was about 3 eV too low, and that of an oxide of Al and Ti 1.5 eV too high. So a change in the barrier for electrons between insulators was no better than predicting none.", "caveats": ["By our own rule, a cell is partly crystallised if its cations' strongest Bragg peak is over half a perfect crystal's. Glassy ones have 0.15 to 0.4 of it, and some lie between.", "The hybrid's gaps of these glasses can miss those of real films by about 2 eV either way. Silica's is 9.9 eV against a measured 8.9 (Afanas'ev and Stesmans, 2000), and MgO's barriers on GaN are 2.3 eV for holes and 0.1 for electrons, against a measured 1.2 and 2.8 (Supardan and colleagues, 2019)."], "quench_ps": 13.8, "partly_crystallised": false, "density_g_cm3": 4.582, "optical_permittivity_zz": 3.495, "gap_ev": {"r2scan": 3.374, "hse06": 4.279, "dielectric_dependent_pbe0": 5.303, "dielectric_dependent_pbe0_with_vibrations": 5.037}, "cations": {"Ba": {"anions_around": 5.407, "median_bond_angstrom": 2.718}, "Sc": {"anions_around": 4.444, "median_bond_angstrom": 2.008}}, "largest_force_left_ev_angstrom": 0.035, "structure_from_learned_potential": {"lattice_angstrom": [[12.61, 0.0, 0.0], [0.0, 12.61, 0.0], [0.0, 0.0, 12.61]], "sites_fractional": [["O", 0.6053, 0.0843, 0.8422], ["Ba", 0.0624, 0.7863, 0.8627], ["Ba", 0.4673, 0.2071, 0.3951], ["Ba", 0.3423, 0.4945, 0.3746], ["Sc", 0.506, 0.9732, 0.8006], ["O", 0.9294, 0.4316, 0.6242], ["Sc", 0.4967, 0.6763, 0.1958], ["Ba", 0.441, 0.2207, 0.8998], ["Ba", 0.0907, 0.5866, 0.6566], ["Sc", 0.0081, 0.0562, 0.7236], ["O", 0.1191, 0.2934, 0.6648], ["O", 0.9284, 0.9289, 0.772], ["Ba", 0.6965, 0.8908, 0.2317], ["Ba", 0.2434, 0.5807, 0.0296], ["O", 0.9919, 0.3684, 0.872], ["O", 0.6482, 0.098, 0.5364], ["O", 0.7446, 0.5419, 0.4713], ["O", 0.5379, 0.8993, 0.6643], ["Ba", 0.4554, 0.4461, 0.6584], ["O", 0.9006, 0.175, 0.7279], ["Ba", 0.5617, 0.6766, 0.4698], ["Ba", 0.7768, 0.9867, 0.9065], ["O", 0.111, 0.867, 0.4163], ["O", 0.0585, 0.5148, 0.0855], ["O", 0.6388, 0.6727, 0.2748], ["Sc", 0.6663, 0.404, 0.4742], ["O", 0.274, 0.8452, 0.928], ["Sc", 0.845, 0.8011, 0.699], ["O", 0.719, 0.7344, 0.6188], ["Ba", 0.219, 0.3871, 0.8316], ["O", 0.4155, 0.0219, 0.4697], ["O", 0.3069, 0.4351, 0.1875], ["Ba", 0.1279, 0.3454, 0.2138], ["O", 0.5595, 0.7984, 0.1028], ["Sc", 0.4382, 0.8428, 0.0103], ["O", 0.1011, 0.7408, 0.114], ["O", 0.3518, 0.7457, 0.1093], ["Ba", 0.4221, 0.9115, 0.2943], ["O", 0.6553, 0.3789, 0.6302], ["Sc", 0.4772, 0.1169, 0.1357], ["O", 0.4033, 0.9917, 0.0528], ["Sc", 0.944, 0.4353, 0.0177], ["Ba", 0.3283, 0.7388, 0.7533], ["O", 0.516, 0.4275, 0.4413], ["Sc", 0.4334, 0.4077, 0.0989], ["O", 0.1455, 0.7869, 0.6628], ["Ba", 0.0246, 0.1672, 0.9944], ["O", 0.1201, 0.4107, 0.4056], ["O", 0.1319, 0.0661, 0.8149], ["Ba", 0.6932, 0.1991, 0.6972], ["O", 0.7495, 0.3317, 0.3603], ["O", 0.5134, 0.6458, 0.6956], ["Sc", 0.2378, 0.0752, 0.138], ["O", 0.5074, 0.8278, 0.8669], ["O", 0.2823, 0.2431, 0.4718], ["O", 0.1416, 0.9769, 0.0339], ["O", 0.8406, 0.548, 0.0669], ["O", 0.5123, 0.2683, 0.1043], ["O", 0.6072, 0.8719, 0.4175], ["Ba", 0.7164, 0.6974, 0.0044], ["O", 0.3587, 0.1193, 0.2395], ["O", 0.3742, 0.4184, 0.9574], ["O", 0.0665, 0.034, 0.5785], ["O", 0.2673, 0.4836, 0.5795], ["O", 0.9311, 0.3155, 0.1117], ["Ba", 0.984, 0.9419, 0.1811], ["Ba", 0.9246, 0.4406, 0.4143], ["Ba", 0.773, 0.5412, 0.6856], ["Sc", 0.9761, 0.3187, 0.7211], ["O", 0.9065, 0.8499, 0.5526], ["Ba", 0.704, 0.4917, 0.2192], ["Sc", 0.5553, 0.9734, 0.5232], ["O", 0.7336, 0.798, 0.8254], ["Ba", 0.173, 0.7226, 0.3152], ["O", 0.2301, 0.9227, 0.2234], ["Ba", 0.844, 0.0437, 0.4892], ["O", 0.8622, 0.7751, 0.1179], ["Ba", 0.1865, 0.0638, 0.3894], ["Sc", 0.2174, 0.8427, 0.0854], ["O", 0.1163, 0.1391, 0.2081], ["Ba", 0.8216, 0.7262, 0.4158], ["O", 0.1949, 0.6009, 0.8284], ["Sc", 0.6048, 0.7667, 0.7297], ["O", 0.9278, 0.6798, 0.7422], ["O", 0.871, 0.06, 0.0568], ["O", 0.4032, 0.6866, 0.3287], ["O", 0.9615, 0.6279, 0.2988], ["Sc", 0.2477, 0.0167, 0.9123], ["O", 0.5254, 0.535, 0.1315], ["O", 0.5899, 0.0633, 0.2204], ["O", 0.3678, 0.0378, 0.806], ["Ba", 0.277, 0.1271, 0.6502], ["Sc", 0.0633, 0.874, 0.5612], ["Ba", 0.7795, 0.1804, 0.2024], ["O", 0.8455, 0.0169, 0.3073], ["Sc", 0.1919, 0.3544, 0.5327], ["O", 0.3668, 0.2848, 0.7342], ["O", 0.2594, 0.1559, 0.9981], ["Sc", 0.9599, 0.6478, 0.1435]]}, "structure_after_r2scan": {"lattice_angstrom": [[12.46, -0.532, 0.524], [-0.532, 12.585, 0.087], [0.524, 0.087, 12.483]], "sites_fractional": [["O", 0.6279, 0.105, 0.787], ["Ba", 0.0423, 0.7951, 0.8997], ["Ba", 0.4639, 0.2302, 0.3726], ["Ba", 0.3395, 0.4807, 0.3482], ["Sc", 0.516, 0.9938, 0.7649], ["O", 0.8824, 0.4069, 0.658], ["Sc", 0.4996, 0.6952, 0.1908], ["Ba", 0.4788, 0.2294, 0.8761], ["Ba", 0.091, 0.585, 0.6831], ["Sc", 0.0151, 0.0529, 0.7284], ["O", 0.1137, 0.3384, 0.6747], ["O", 0.928, 0.9184, 0.7758], ["Ba", 0.6859, 0.9215, 0.2184], ["Ba", 0.2493, 0.5772, 0.0097], ["O", 0.9726, 0.3332, 0.8969], ["O", 0.6972, 0.0937, 0.4912], ["O", 0.7365, 0.5596, 0.5036], ["O", 0.5433, 0.9078, 0.6349], ["Ba", 0.4183, 0.4789, 0.7266], ["O", 0.9085, 0.1598, 0.7228], ["Ba", 0.5439, 0.695, 0.4613], ["Ba", 0.7394, 0.9723, 0.905], ["O", 0.2065, 0.8419, 0.4548], ["O", 0.0557, 0.4946, 0.0738], ["O", 0.6384, 0.6857, 0.2667], ["Sc", 0.6358, 0.431, 0.5011], ["O", 0.3102, 0.8685, 0.9386], ["Sc", 0.8711, 0.7812, 0.7074], ["O", 0.7514, 0.8046, 0.6027], ["Ba", 0.2057, 0.3129, 0.8716], ["O", 0.4304, 0.0685, 0.4846], ["O", 0.2901, 0.4276, 0.1588], ["Ba", 0.0973, 0.3484, 0.2261], ["O", 0.5892, 0.8029, 0.0752], ["Sc", 0.4718, 0.8705, 0.0041], ["O", 0.123, 0.7189, 0.1078], ["O", 0.3724, 0.7888, 0.1278], ["Ba", 0.3687, 0.9169, 0.3305], ["O", 0.6111, 0.3898, 0.6563], ["Sc", 0.5012, 0.1354, 0.1348], ["O", 0.5161, 0.0221, 0.026], ["Sc", 0.9261, 0.4083, 0.0343], ["Ba", 0.3434, 0.7745, 0.7516], ["O", 0.5153, 0.4539, 0.4157], ["Sc", 0.4315, 0.4165, 0.077], ["O", 0.156, 0.803, 0.7116], ["Ba", 0.9871, 0.1434, 0.0151], ["O", 0.0212, 0.2734, 0.4275], ["O", 0.1337, 0.0947, 0.818], ["Ba", 0.7265, 0.2261, 0.6403], ["O", 0.7275, 0.3443, 0.4062], ["O", 0.5314, 0.6612, 0.6822], ["Sc", 0.2314, 0.0813, 0.1312], ["O", 0.5393, 0.863, 0.8484], ["O", 0.2576, 0.27, 0.449], ["O", 0.1416, 0.9686, 0.0226], ["O", 0.834, 0.5219, 0.0866], ["O", 0.5158, 0.2899, 0.0899], ["O", 0.5599, 0.8857, 0.3902], ["Ba", 0.731, 0.6754, 0.0045], ["O", 0.3575, 0.1165, 0.2243], ["O", 0.3954, 0.4276, 0.9294], ["O", 0.0767, 0.0199, 0.5816], ["O", 0.1433, 0.4951, 0.4596], ["O", 0.9155, 0.2944, 0.1413], ["Ba", 0.9798, 0.9091, 0.176], ["Ba", 0.912, 0.4527, 0.4454], ["Ba", 0.745, 0.5433, 0.7124], ["Sc", 0.9643, 0.3126, 0.74], ["O", 0.9724, 0.773, 0.5612], ["Ba", 0.6727, 0.4906, 0.237], ["Sc", 0.5633, 0.9958, 0.4967], ["O", 0.7343, 0.7587, 0.8149], ["Ba", 0.1637, 0.6898, 0.3378], ["O", 0.2022, 0.9359, 0.2174], ["Ba", 0.8513, 0.9869, 0.5298], ["O", 0.9038, 0.7469, 0.074], ["Ba", 0.1391, 0.1016, 0.3851], ["Sc", 0.2304, 0.8434, 0.0896], ["O", 0.1054, 0.1501, 0.1862], ["Ba", 0.8329, 0.7327, 0.4118], ["O", 0.2475, 0.5875, 0.803], ["Sc", 0.6216, 0.7878, 0.714], ["O", 0.9293, 0.6601, 0.7801], ["O", 0.8416, 0.0096, 0.068], ["O", 0.3936, 0.6773, 0.3263], ["O", 0.9622, 0.6175, 0.2948], ["Sc", 0.2489, 0.0229, 0.896], ["O", 0.5124, 0.55, 0.128], ["O", 0.5991, 0.1173, 0.2453], ["O", 0.3713, 0.0398, 0.778], ["Ba", 0.2889, 0.141, 0.6295], ["Sc", 0.1084, 0.861, 0.5792], ["Ba", 0.7875, 0.1825, 0.3004], ["O", 0.8603, 0.9398, 0.3426], ["Sc", 0.1341, 0.3435, 0.512], ["O", 0.3525, 0.2833, 0.7427], ["O", 0.2927, 0.1456, 0.9849], ["Sc", 0.9709, 0.6231, 0.1355]]}, "run_times": ["r²SCAN and HSE06 on the channel's crystal in our DFT code (4 atoms): 11 s on 16 vCPUs (Intel Xeon).", "melt and quench of the insulator on the channel with PET-MAD, 10 runs (276 atoms): 1,122 to 2,822 s each on 16 vCPUs (AMD EPYC).", "r²SCAN relaxation of the stack in our DFT code, 10 runs (366 atoms): 577 to 1,699 s each on 16 vCPUs (AMD EPYC, Intel Xeon).", "melt, quench and vibrations of the glass with PET-MAD, on its energy's gradient, 6 runs (99 atoms): 2,239 to 3,742 s each on 4 vCPUs (AMD EPYC, Intel Xeon).", "r²SCAN relaxation of the glass in our DFT code, 6 runs (99 atoms): 154 to 739 s each on 16 vCPUs (AMD EPYC).", "levels of the glass in our DFT code, once with HSE06 and twice with dielectric-dependent PBE0, 6 runs (99 atoms): 382 to 682 s each on 16 vCPUs (AMD EPYC, Intel Xeon)."]}